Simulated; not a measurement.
{"material": "amorphous Ge₁₅Se₇₅Te₁₀", "family": "selector and phase-change alloys", "design": {"base": "Se", "second": "Ge", "second_percent": 15, "third": "Te", "third_percent": 10, "fourth": null, "fourth_percent": 0}, "nominal_atomic_percent": {"Ge": 15.0, "Se": 75.0, "Te": 10.0}, "method": "One cell of this glass, which learned potentials quenched from the melt and DFT then relaxed. One cell's values scatter about the glass's. The melts were cooled under a load, which was chosen to bring six trial glasses near their measured densities. So fast a quench leaves more disorder than a real glass has, and the composition may really crystallise or unmix. VASP then calculated the cells in r²SCAN+rVV10 at one k-point, without spin. A cell counts as relaxed if no force is over 0.15 eV/Å. A learned potential proposes how the ions follow a strain or a field, and directions in which it slides are pinned. That can leave one cell's modulus a fifth too high. The moduli are Voigt's averages, an upper bound. Neighbours are counted within 0.4 Å of the sum of their covalent radii but not across four-membered rings, and their means are over the atoms. The mean bond length averages each kind of bond's median. The formation energy is from the elements' crystals and molecules, whose runs had their own cutoff and k-meshes, with no correction. The electrons' responses are plain r²SCAN's. The spectrum is of independent electrons on a finer mesh, with the empty bands raised by HSE06's shift. Tauc's line is fitted where α is 100,000 to 400,000 per cm. The index is at 1550 nm, from that spectrum alone. The index leaves out the defects' absorption, below the Tauc gap or under 0.25 eV in r²SCAN. A nearly gapless cell's index can be a fifth from the others'.", "check_against_measurements": {"summary": "Against measurements on chalcogenide films and glasses, this method's mean error, and its root-mean-square error in a change, were: density 3% low and 4% (32 cases, and 1 with no value); Young's modulus 14% low and 20% (32 cases); index 7% high and 11% (18 cases); dielectric constant κ 4% high and 24% (8 cases, and 2 with no value); Tauc gap 22% low and 29% (27 cases). Over amorphous materials of all sorts, they were 1% high and 2% for 50 bond lengths, and 1% high and 13% for 53 coordination numbers. Between like materials the Tauc gap did no better than predicting no change. There were too few cases to judge dielectric constant κ. No formation energy or thermal conductivity was compared.", "properties": {"density": {"bar": "met", "least_change_taken_as_resolved": "10%"}, "Young's modulus": {"bar": "missed, with an error in a change of 20%, against a bar of 13% and 44% for predicting no change", "least_change_taken_as_resolved": "22%"}, "refractive index": {"bar": "missed, with an error in a change of 11%, against a bar of 3.5% and 22% for predicting no change", "least_change_taken_as_resolved": "13%"}, "mean bond length": {"bar": "missed, with an error in a change of 2.7% among films, against a bar of 2% and 22% for predicting no change", "least_change_taken_as_resolved": "4%"}, "mean coordination number": {"bar": "missed, with an error in a change of 13% (15% among films), against a bar of 10% and 69% for predicting no change", "least_change_taken_as_resolved": "17%"}}, "failed": {"Tauc gap, between like materials": "an error in a change of 29%, against a bar of 9% and 24% for predicting no change"}}, "atoms_in_the_cell": {"Ge": 15, "Se": 75, "Te": 10}, "density_g_per_cm3": 4.354, "youngs_modulus_gpa": 10.732, "mean_coordination": 2.3, "mean_bond_length_angstrom": 2.409, "formation_energy_ev_per_atom": -0.05, "static_dielectric_constant": 8.926, "refractive_index": 2.618, "tauc_gap_ev": 1.497, "bulk_modulus_gpa": 10.854, "shear_modulus_gpa": 4.019, "electronic_dielectric_constant": 6.685, "hse06_gap_between_levels_at_gamma_ev": 1.864, "failures": [], "structure_from_the_learned_potential": {"cubic_cell_side_angstrom": 14.669, "positions_angstrom": {"Ge": [[10.863, 11.355, 3.625], [13.313, 5.585, 5.432], [5.327, 10.193, 5.139], [11.822, 13.573, 0.89], [8.007, 14.24, 1.309], [2.731, 6.041, 1.254], [4.449, 0.001, 0.557], [6.579, 5.646, 8.037], [4.463, 3.04, 14.539], [1.422, 9.754, 10.963], [6.042, 6.046, 0.882], [14.028, 7.357, 12.249], [5.557, 13.398, 6.515], [5.302, 2.464, 7.178], [11.616, 12.463, 7.104]], "Se": [[6.731, 8.018, 10.434], [13.341, 4.118, 8.74], [14.03, 9.558, 9.812], [7.006, 9.982, 13.971], [14.335, 1.018, 13.946], [13.948, 1.393, 4.231], [7.072, 13.691, 8.31], [12.115, 13.305, 3.222], [10.872, 8.196, 8.888], [0.811, 4.689, 5.163], [2.378, 13.574, 0.982], [8.387, 14.65, 3.619], [8.997, 10.684, 2.312], [12.374, 1.204, 0.572], [4.303, 7.6, 0.423], [13.726, 11.518, 6.55], [3.826, 4.142, 6.451], [8.158, 0.546, 11.605], [1.322, 3.152, 10.645], [12.311, 9.43, 3.415], [7.313, 7.441, 6.609], [6.017, 8.896, 3.282], [8.083, 2.292, 10.059], [4.395, 1.142, 13.117], [14.163, 7.199, 9.888], [4.87, 1.909, 1.941], [6.025, 12.948, 1.006], [0.552, 6.931, 1.475], [9.497, 1.478, 13.296], [1.248, 8.597, 13.032], [11.525, 7.276, 0.036], [6.489, 12.244, 4.72], [0.558, 3.132, 3.406], [13.293, 12.049, 14.539], [1.818, 12.072, 11.36], [11.971, 4.675, 12.227], [5.541, 11.106, 10.757], [6.174, 4.484, 13.75], [9.85, 11.632, 5.754], [7.388, 3.671, 6.948], [4.748, 2.026, 9.44], [7.874, 7.8, 13.378], [12.092, 0.111, 6.796], [5.721, 4.958, 2.985], [11.91, 8.432, 12.737], [10.272, 2.304, 9.267], [3.756, 12.081, 7.4], [10.167, 1.459, 3.234], [7.662, 5.859, 10.151], [7.845, 1.732, 0.269], [5.919, 9.233, 7.276], [8.134, 7.137, 0.964], [8.264, 8.995, 3.928], [10.453, 5.305, 13.942], [4.958, 0.816, 5.538], [4.208, 5.466, 8.416], [9.964, 5.235, 4.362], [1.003, 3.442, 8.384], [2.369, 4.192, 14.478], [12.08, 5.816, 3.423], [14.52, 10.301, 2.897], [1.086, 8.425, 3.303], [12.228, 14.472, 11.553], [14.041, 5.157, 13.174], [1.352, 1.049, 0.899], [10.668, 12.104, 9.309], [3.05, 8.822, 9.481], [1.424, 0.776, 10.975], [12.072, 4.067, 6.786], [0.87, 14.298, 4.486], [3.078, 10.923, 5.417], [13.927, 7.597, 6.527], [9.628, 12.86, 0.204], [0.473, 13.463, 6.609], [3.453, 5.519, 3.458]], "Te": [[9.082, 3.699, 2.542], [11.699, 8.769, 6.439], [3.888, 11.586, 12.717], [4.324, 7.349, 11.114], [5.057, 14.132, 9.81], [7.617, 11.636, 12.19], [12.241, 11.996, 12.205], [9.862, 1.256, 6.957], [9.202, 10.057, 8.874], [14.021, 0.007, 9.75]]}}, "structure_relaxed_by_dft": {"cubic_cell_side_angstrom": 14.676, "positions_angstrom": {"Ge": [[10.811, 11.345, 3.644], [13.421, 5.553, 5.59], [5.315, 10.235, 5.154], [11.815, 13.601, 0.856], [8.038, 14.363, 1.31], [2.69, 6.086, 1.166], [4.482, 0.099, 0.495], [6.602, 5.676, 8.037], [4.492, 3.15, 14.448], [1.344, 9.735, 11.085], [6.0, 6.183, 0.786], [13.955, 7.294, 12.291], [5.589, 13.448, 6.464], [5.314, 2.521, 7.079], [11.572, 12.394, 7.131]], "Se": [[6.663, 8.072, 10.436], [13.553, 4.174, 8.895], [13.933, 9.575, 9.972], [7.052, 9.964, 13.914], [14.308, 1.038, 13.885], [14.01, 1.26, 4.271], [7.056, 13.776, 8.299], [12.225, 13.173, 3.154], [10.933, 8.025, 9.174], [0.889, 4.571, 5.32], [2.41, 13.69, 0.979], [8.489, 0.044, 3.628], [8.953, 10.706, 2.291], [12.405, 1.232, 0.6], [4.228, 7.697, 0.326], [13.66, 11.378, 6.584], [3.946, 4.264, 6.292], [8.273, 0.488, 11.631], [1.501, 3.14, 10.767], [12.123, 9.317, 3.597], [7.384, 7.547, 6.699], [6.007, 8.864, 3.342], [8.084, 2.253, 10.105], [4.461, 1.23, 13.049], [14.086, 7.199, 9.912], [4.889, 2.029, 1.85], [6.06, 13.064, 0.959], [0.462, 6.809, 1.534], [9.587, 1.479, 13.302], [1.199, 8.498, 13.112], [11.478, 7.068, 0.042], [6.478, 12.268, 4.658], [0.619, 3.036, 3.535], [13.298, 12.181, 14.383], [1.746, 12.062, 11.441], [11.942, 4.587, 12.125], [5.465, 11.143, 10.711], [6.167, 4.624, 13.647], [9.777, 11.841, 5.708], [7.449, 3.681, 7.009], [4.661, 2.074, 9.312], [7.998, 7.813, 13.31], [12.147, 0.036, 6.905], [5.723, 5.045, 2.871], [11.888, 8.411, 12.87], [10.232, 2.397, 9.234], [3.765, 12.167, 7.377], [10.289, 1.474, 3.18], [7.613, 5.924, 10.184], [7.938, 1.846, 0.251], [5.885, 9.277, 7.3], [8.126, 7.21, 0.906], [8.269, 8.996, 3.922], [10.355, 5.204, 13.813], [5.038, 0.855, 5.44], [4.232, 5.504, 8.343], [10.085, 5.209, 4.507], [1.163, 3.392, 8.5], [2.36, 4.241, 14.378], [12.211, 5.727, 3.557], [14.299, 10.173, 2.945], [0.937, 8.351, 3.34], [12.168, 14.58, 11.353], [13.973, 5.061, 13.15], [1.368, 1.149, 0.772], [10.492, 11.929, 9.242], [2.944, 8.818, 9.549], [1.46, 0.754, 11.12], [12.188, 4.063, 6.997], [0.866, 14.123, 4.58], [3.066, 10.981, 5.403], [14.021, 7.63, 6.584], [9.604, 12.924, 0.207], [0.46, 13.264, 6.71], [3.439, 5.513, 3.342]], "Te": [[9.216, 3.754, 2.624], [11.672, 8.608, 6.724], [3.894, 11.724, 12.717], [4.261, 7.277, 11.064], [4.982, 14.19, 9.726], [7.589, 11.584, 12.096], [12.149, 12.144, 12.096], [9.916, 1.2, 6.971], [9.187, 9.767, 8.645], [14.137, 0.087, 9.728]]}}, "run_times": ["melt and quench on a learned NEP in LAMMPS, and an anneal on PET-MAD-S 1.6, 6 runs (100 atoms): 1,051 to 1,116 s each on 4 vCPUs (AMD EPYC).", "r²SCAN+rVV10 relaxation in VASP, 6 runs (100 atoms): 512 to 1,817 s each on 16 vCPUs (AMD EPYC).", "r²SCAN response to a field in VASP, 4 runs (100 atoms): 1,012 to 2,303 s each on 16 vCPUs (AMD EPYC, Intel Xeon).", "r²SCAN+rVV10 force constants in VASP, 4 runs (100 atoms): 459 to 954 s each on 16 vCPUs (AMD EPYC).", "r²SCAN+rVV10 elastic constants in VASP, 6 runs (100 atoms): 657 to 1,423 s each on 16 vCPUs (AMD EPYC, Intel Xeon).", "HSE06 levels in VASP, 4 runs (100 atoms): 156 to 353 s each on 16 vCPUs (AMD EPYC, Intel Xeon).", "r²SCAN optical spectrum in VASP, 4 runs (100 atoms): 467 to 977 s each on 16 vCPUs (AMD EPYC)."]}